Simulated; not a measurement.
{"formula": "Cs3Cu2CdBr9", "space_group": "P-3m1", "property": "electric field gradients and quadrupole couplings", "method": {"name": "r²SCAN+U+rVV10 (U = 3 eV on Cu)", "program": "dft", "known_error": "In our tests on 74 crystals, none a known magnet or with a U, 83 quadrupole couplings lay typically 10% from the measured ones, but small ones can be far off, and in four salts with nearly degenerate d orbitals Fe's Mössbauer splittings were mostly 1.6 to 3 times too large."}, "notes": ["The gradients are for atoms at rest. Vzz is the tensor's principal value of largest size. A coupling is the size of eQVzz/h, for the isotope's tabulated quadrupole moment Q (Stone, IAEA, INDC(NDS)-0833, 2021). A site's number counts its element's sites in the structure's order."], "caution": "The crystal's structure or ground state is in some doubt; see the notes after the results.", "structure": {"cell": {"a": 7.458, "c": 9.146}, "sites": [["Cs", "1a", 0, 0, 0], ["Cs", "2d", "1/3", "2/3", 0.3342], ["Cu", "2d", "1/3", "2/3", 0.8436], ["Cd", "1b", 0, 0, 0.5], ["Br", "3e", 0.5, 0, 0], ["Br", "6i", 0.1719, 0.8281, 0.6755]], "relaxed_in": "r²SCAN+U+rVV10 (U = 3 eV on Cu)", "starting_structure": "a calculated one from the Alexandria database"}, "values": {"sites": {"Cs1": {"Vzz_1e21_V_per_m2": -0.04}, "Cs2": {"Vzz_1e21_V_per_m2": 0.05, "asymmetry": 0.0, "isotope": "133Cs", "quadrupole_coupling_size_MHz": 0.0038, "highest_NQR_line_MHz": 0.0008}, "Cu": {"Vzz_1e21_V_per_m2": -0.13, "asymmetry": 0.0, "Vzz_axis": "along c", "isotope": "63Cu", "quadrupole_coupling_size_MHz": 0.684, "highest_NQR_line_MHz": 0.342}, "Cd": {"Vzz_1e21_V_per_m2": -0.65, "asymmetry": 0.0}, "Br1": {"Vzz_1e21_V_per_m2": 48.6, "asymmetry": 0.01, "isotope": "79Br", "quadrupole_coupling_size_MHz": 363, "highest_NQR_line_MHz": 181}, "Br2": {"Vzz_1e21_V_per_m2": 37.0, "asymmetry": 0.01, "isotope": "79Br", "quadrupole_coupling_size_MHz": 276, "highest_NQR_line_MHz": 138}}}, "ground_state": {"method": "r²SCAN+U+rVV10", "program": "dft", "energy_above_hull_meV_per_atom": 40, "magnetic_order": "none"}, "notes_on_the_results": {"notes": ["By Löwdin's projections, Cu's d orbitals hold 9.68 electrons, and dxy + dx²−y² − (dxz + dyz)/2 − dz² is 0.00, with z along the axis of Vzz. These counts move charge from anions to cations, so they compare only between sites with like neighbours, and to about 0.03 electron. A positive imbalance makes Vzz more positive, but uneven p orbitals, which aren't counted, often outweigh it.", "At Cs1, Cs2, Cd, Br1 and Br2, a coarser mesh of k-points may change the gradient by up to a quarter, or by 0.04 × 10²¹ V/m² where it is small.", "At Cs1 the asymmetry comes out as 0.00, and 133Cs's coupling and highest NQR line as 0.003 and 0.0006 MHz. Only Vzz is given as a value, and it shows only that the gradient is near zero, since in a metal so small a one may be mostly the k-mesh's noise.", "The remaining notes are on the crystal's structure and ground state.", "The ground state's Fermi level lies about 0.4 eV below a gap of about 1.4 eV, with 2 holes between them for every 15 atoms.", "The crystal comes out as a metal with its U, which suits insulators: a U favours moments, and an order of charges or orbitals that would open a gap can be missed."]}, "run_times": {"this_property": ["r²SCAN+U+rVV10 single point with electric field gradients, 2 runs (15 atoms): 10 s (525 k-points) and 25 s (288 k-points) on 16 vCPUs.", "r²SCAN+U+rVV10 single point (15 atoms, 288 k-points): 33 s on 16 vCPUs (Intel Xeon).", "Together these used 18 vCPU-minutes."]}}